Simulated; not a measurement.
{"formula": "Pb2Cu10O4(SeO3)4Cl7", "space_group": "Cm", "property": "orbital make-up of the electronic states", "method": {"name": "r²SCAN+U+rVV10 (U = 3 eV on Cu), with Löwdin's projections of the states", "program": "our DFT code", "known_error": "In our tests on eleven compounds of Cr to Ni, VASP's U, which acts on other orbitals than our DFT code's, gave the d states 1 to 9 points more of the valence edge, in one made the lowest empty state another band's, and moved the d states' centre up by up to 0.4 eV and the anion's p down by up to 0.6 in the five where those were compared, while another choice of orbitals often changes a share by 10 to 60% of itself."}, "notes": ["Our DFT code projects the states on free atoms' orbitals, made orthogonal by Löwdin's method, and our own script averages over energy, so counts and shares are approximate.", "A shell's centre is the mean energy of the middle 80% of its filled states, over all its element's atoms, and its marks are the means around their 10% and 90% points. Its count includes its share of the bonds, so a formally empty shell has one too.", "What a shell has below the lowest energy that is counted, as in the 2s bands of N, O and F, is left out, so its count can be short.", "Energies are from the valence-band top, and states are counted down to −12 eV, or −17 for Pb 6s. A shell may have gaps between its marks, so its centre is a mean and needn't be a level. Weight in a distant band can pull a mark far out, and the centre too.", "The U lowers the filled states of the shell that it acts on and raises the empty ones, so these figures depend on its size.", "The shares of the highest filled and the lowest empty state are means over any states that are degenerate with them. Those within 0.3 eV can differ, since a flatter band nearby can outweigh that state.", "The rest of the states lies in shells that aren't named, such as most elements' outer s, or in no orbital, as between the atoms. Most metals' empty p shells aren't projected on, so their neighbours' counts and shares take in part of that weight.", "These states are calculated without spin–orbit coupling, which would split Pb 6p and Se 4p.", "The remaining notes are on the crystal's structure and ground state.", "In our tests on ten oxides and oxychlorides of divalent Cu, the gap in r²SCAN with a U missed measured ones by 0.4 eV on average, and was from 1.0 too narrow to 0.4 too wide.", "r²SCAN+U+rVV10 can choose the wrong magnetic order, or give one to a crystal that really has none.", "Where Cu is beyond divalent, the gap and the moments can be false: r²SCAN with a U gave both to LaCuO₃, whose films are paramagnetic metals (Wang et al., arXiv:2504.07369, 2025)."], "caution": "The crystal's structure or ground state is in some doubt; see the notes after the results.", "values": {"filled_shells": {"Pb 6s": {"electrons_per_atom": 1.9, "centre_eV": -6.0, "lower_mark_eV": -8.0, "upper_mark_eV": -1.1}, "Pb 6p": {"electrons_per_atom": 0.9, "centre_eV": -3.34, "lower_mark_eV": -6.0, "upper_mark_eV": -1.3}, "Cu 3d": {"electrons_per_atom": 9.3, "centre_eV": -3.4, "lower_mark_eV": -5.6, "upper_mark_eV": -1.2}, "Se 4p": {"electrons_per_atom": 2.1, "centre_eV": -5.67, "lower_mark_eV": -7.7, "upper_mark_eV": -2.2}, "Cl 3p": {"electrons_per_atom": 5.6, "centre_eV": -2.18, "lower_mark_eV": -4.2, "upper_mark_eV": -0.4}, "O 2p": {"electrons_per_atom": 4.9, "centre_eV": -3.73, "lower_mark_eV": -7.2, "upper_mark_eV": -1.2}}, "shares_within_0.3_eV_of_the_valence_band_top_percent": {"Cl 3p": 66, "O 2p": 16, "Cu 3d": 14, "Se 4p": 1, "the rest": 3}, "shares_within_0.3_eV_of_the_conduction_band_bottom_percent": {"Cu 3d": 63, "O 2p": 20, "Cl 3p": 8, "Se 4p": 2, "Pb 6p": 1, "the rest": 6}, "shares_of_the_highest_filled_state_percent": {"Cl 3p": 65, "Cu 3d": 22, "O 2p": 9, "Se 4p": 1, "the rest": 3}, "shares_of_the_lowest_empty_state_percent": {"Cu 3d": 63, "O 2p": 17, "Cl 3p": 8, "Se 4p": 3, "Pb 6p": 1, "the rest": 8}, "other_spins_edge_below_the_valence_band_top_eV": 0.09, "other_spins_edge_above_the_conduction_band_bottom_eV": 0.09, "top_and_bottom_have_opposite_spins": true}, "structure": {"cell": {"a": 18.393, "b": 6.128, "c": 12.702, "beta": 110}, "sites": [["Pb", "2a", 0, 0, 0], ["Pb", "2a", 0.4499, 0, 0.6807], ["Cu", "2a", 0.1506, 0, 0.8787], ["Cu", "2a", 0.2976, 0, 0.8007], ["Cu", "2a", 0.6229, 0, 0.4781], ["Cu", "2a", 0.7237, 0, 0.8385], ["Cu", "2a", 0.7247, 0, 0.3397], ["Cu", "2a", 0.8257, 0, 0.1994], ["Cu", "4b", 0.1761, 0.2398, 0.1149], ["Cu", "4b", 0.2736, 0.2455, 0.5701], ["Se", "2a", 0.1234, 0, 0.6057], ["Se", "2a", 0.3257, 0, 0.0727], ["Se", "2a", 0.542, 0, 0.1824], ["Se", "2a", 0.9063, 0, 0.4973], ["Cl", "2a", 0.0212, 0, 0.7741], ["Cl", "2a", 0.2202, 0, 0.3213], ["Cl", "2a", 0.4273, 0, 0.9043], ["Cl", "2a", 0.5018, 0, 0.4743], ["Cl", "2a", 0.6292, 0, 0.8965], ["Cl", "2a", 0.8181, 0, 0.7797], ["Cl", "2a", 0.9474, 0, 0.2059], ["O", "2a", 0.133, 0, 0.0174], ["O", "2a", 0.1817, 0, 0.7451], ["O", "2a", 0.2668, 0, 0.933], ["O", "2a", 0.3161, 0, 0.6624], ["O", "2a", 0.6115, 0, 0.3105], ["O", "2a", 0.7194, 0, 0.1903], ["O", "2a", 0.7298, 0, 0.4894], ["O", "2a", 0.8377, 0, 0.369], ["O", "4b", 0.071, 0.2862, 0.1193], ["O", "4b", 0.1641, 0.2134, 0.5624], ["O", "4b", 0.2851, 0.2146, 0.1148], ["O", "4b", 0.377, 0.2852, 0.5599]], "relaxed_in": "r²SCAN+U+rVV10 (U = 3 eV on Cu)", "starting_structure": "a measured one from the Crystallography Open Database"}, "ground_state": {"method": "r²SCAN+U+rVV10", "program": "our DFT code", "energy_above_hull_meV_per_atom": 18, "magnetic_order": "ferrimagnetic", "kind_of_order_is_decided_in_this_method": false}, "notes_on_the_results": {"notes": ["The remaining notes are on the crystal's structure and ground state.", "The crystal's relaxation began in space group C2/m with 39 atoms in the primitive cell, and didn't keep that symmetry.", "The magnetic order is undecided, since the lowest states are too close to rank with confidence.", "The gap depends on the order: in r²SCAN+U+rVV10 and on the same k-points, another state, with opposed spins and no net moment, has a gap that is 0.05 eV wider.", "The electrons with a U may settle in several states, and this is the lowest that a search found in this cell."]}, "run_times": {"this_property": ["Our DFT code, r²SCAN+U+rVV10 single point with density of states (39 atoms, 75 k-points, 500-point k-mesh for the density of states, spin-polarised): 17 min on 16 vCPUs (AMD EPYC)."]}}